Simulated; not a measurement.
{"formula": "Pd15AuBi4", "space_group": "P4/mmm", "property": "optical response and colour of a metal", "method": {"name": "r²SCAN", "program": "dft", "known_error": "In our tests on 21 metals, its reflectance near 633 nm missed the measured one by 4 percentage points in the median, but by 19 to 28 in copper, TiN and AuAl₂, and in an earlier test by 38 in VN."}, "notes": ["The spectrum is that of independent particles, without local fields or spin–orbit coupling. The free electrons' damping isn't calculated, but taken as 0.1 eV. The transitions between bands are smeared by 0.1 eV, and their lifetimes, which would smooth peaks and dips, are left out.", "A reflectance is a flat surface's at normal incidence, and the colour is that of its mirror reflection in daylight. They and ε are means over polarisations. The film is free-standing and has that mean ε, and the sunlight is AM1.5G. The sphere is far smaller than the wavelength, and a value for a range is a mean over photon energy.", "The lowest plasmon is taken as the first energy at which ε₁ rises through zero with an ε₂ under 2, or under 5 if that zero is sharp."], "structure": {"cell": {"a": 4.081, "c": 20.3}, "sites": [["Pd", "1a", 0, 0, 0], ["Pd", "2e", 0, 0.5, 0.5], ["Pd", "2g", 0, 0, 0.2016], ["Pd", "2g", 0, 0, 0.4005], ["Pd", "4i", 0, 0.5, 0.0957], ["Pd", "4i", 0, 0.5, 0.2986], ["Au", "1c", 0.5, 0.5, 0], ["Bi", "2h", 0.5, 0.5, 0.1885], ["Bi", "2h", 0.5, 0.5, 0.3969]], "relaxed_in": "r²SCAN", "starting_structure": "a calculated one from the Alexandria database"}, "values": {"unscreened_plasma_energy_of_free_electrons_eV": 2.42, "least_unscreened_plasma_energy_over_polarisations_eV": 1.88, "polarisation_of_plasmon_and_onset": "across c", "lowest_plasmon_eV": null, "interband_onset_eV": null, "reflectance_percent": {"450 nm": 64, "550 nm": 66, "633 nm": 67, "650 nm": 67}, "permittivity_at_633_nm": {"ε1": -9.3, "ε2": 36}, "interband_ε2": {"0.5 eV": 62, "0.75 eV": 55, "1 eV": 53, "1.25 eV": 44, "1.5 eV": 39, "2 eV": 34, "3 eV": 12, "5 eV": 6.8}, "plasmonic_quality_−ε1/ε2_at_633_nm": 0.25, "colour_CIELAB": {"L*": 85, "a*": 0, "b*": 2, "C*": 2}, "sunlight_absorbed_by_an_opaque_piece_percent": 36, "daylight_through_a_10_nm_film_percent": 15, "width_of_hyperbolic_range_eV": 0.0, "absorption_of_a_small_sphere_in_water_um2_per_um3": {"400 to 700 nm": 13, "700 to 1350 nm": 3.2}, "mean_interband_ε2_from_800_to_2500_nm": 50}, "ground_state": {"method": "r²SCAN", "program": "dft", "energy_above_hull_meV_per_atom": 5, "magnetic_order": "none"}, "notes_on_the_results": {"notes": ["The free electrons' plasma energy is 2.42 eV (2.6 across c and 1.9 along c). The plasmon is given for light polarised across c, where the crystal conducts best. That polarisation's ε₁ first rises through zero at 0.36 eV, but with an ε₂ of 79 that is too damped to count as a plasmon. That polarisation has no plasmon up to 24 eV.", "For light polarised across c, the ε₂ of the transitions between bands is already over 1 at 0.3 eV, the lowest energy that is looked at, so no onset is given.", "At 633 nm, depending on the polarisation, it reflects 68% across c and 66% along c, a contrast of 2 points.", "The absorption of a small sphere of it in water has no strong, clear peak between 0.5 and 5 eV, but rises to 70 μm² per μm³ by 5 eV. The sphere's plasmon needs ε₁ near −3.5 and a small ε₂.", "From 7.37 eV to 7.45 eV, ε₁ is negative for one polarisation and positive for another, and that is the widest of several such stretches. But to count as hyperbolic it has to be larger in size than ε₂ in both, and no such range is 0.05 eV wide. Within that stretch it comes nearest at 7.41 eV, where ε is 0.04 + 3.2i across c and −0.04 + 3.0i along c."]}, "run_times": {"this_property": ["r²SCAN single point with independent-particle optics (20 atoms, 256 k-points, 128-point k-mesh for the optics, 353 bands, k·p interpolation between the k-points): 3.0 min on 16 vCPUs (Intel Xeon)."]}}